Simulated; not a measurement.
{"formula": "Sr2Mn2O5", "space_group": "Pbam", "property": "electronic permittivity and Born charges", "method": {"name": "HSE06 perturbation theory, with the ions held, on the structure from r²SCAN+U (U = 1.7 eV on Mn), in its magnetic order", "program": "dft", "known_error": "In our tests of HSE06 on 15 magnetic insulators, beside four in which it gave no value or didn't finish, the electronic permittivity was typically 6% from the measured one, and no crystal's mean error was much over 10%, except in two compounds of Eu, whose values were 20 and 51% too high."}, "notes": ["The indices and the reflectance, at normal incidence, hold well below the gap and above the vibrations, and the polarisability is by Clausius and Mossotti's relation. A single permittivity is a mean over directions, and the single index and the reflectance follow from the mean electronic permittivity. The principal indices are listed lowest first, and the birefringence is their spread.", "Tensors have x along a and y in the plane of a and b, and a Born tensor is that of the atom at its site's listed position, with a row for each direction of the field. An element's sites are numbered in the structure's order.", "The structure's stability wasn't tested in HSE06.", "The remaining notes are on the crystal's structure and ground state.", "In our tests on oxides, the gap in r²SCAN with a U missed measured ones by 0.5 eV on average, and was about as often too wide as too narrow.", "r²SCAN+U can choose the wrong magnetic order, or give one to a crystal that really has none."], "caution": "Some of these results are doubtful; see the notes after them.", "structure": {"cell": {"a": 5.519, "b": 10.772, "c": 3.815}, "sites": [["Sr", "4g", 0.2106, 0.1358, 0], ["Mn", "4h", 0.237, 0.3792, 0.5], ["O", "2b", 0, 0, 0.5], ["O", "4g", 0.2112, 0.3961, 0], ["O", "4h", 0.0318, 0.7275, 0.5]], "relaxed_in": "r²SCAN+U (U = 1.7 eV on Mn)", "starting_structure": "a measured one from the Crystallography Open Database"}, "values": {"electronic_permittivity": 4.88, "refractive_index": 2.21, "principal_refractive_indices": [2.186, 2.21, 2.23], "birefringence": 0.044, "reflectance_below_the_gap": 0.142, "electronic_polarisability_Å3_per_formula_unit": 15.3, "electronic_permittivity_tensor": [[4.88, 0, 0], [0, 4.78, 0], [0, 0, 4.97]], "born_charges_e": [{"site": "Sr", "mean": 2.51, "tensor": [[2.55, 0.53, 0], [0.05, 2.55, 0], [0, 0, 2.41]]}, {"site": "Mn", "mean": 3.59, "tensor": [[3.28, 0.84, 0], [1.28, 3.04, 0], [0, 0, 4.45]]}, {"site": "O1", "mean": -2.72, "tensor": [[-3.16, 1.11, 0], [1.88, -3.24, 0], [0, 0, -1.75]]}, {"site": "O2", "mean": -2.5, "tensor": [[-1.53, 0.17, 0], [0.03, -1.68, 0], [0, 0, -4.28]]}, {"site": "O3", "mean": -2.24, "tensor": [[-2.73, -0.8, 0], [-0.74, -2.29, 0], [0, 0, -1.7]]}]}, "ground_state": {"method": "r²SCAN+U", "program": "dft", "energy_above_hull_meV_per_atom": 0, "magnetic_order": "antiferromagnetic"}, "notes_on_the_results": {"notes": ["The field's k-mesh was a little too coarse. So HSE06's response is corrected by half of the change that PBEsol+U shows from that mesh to a converged one, since HSE06's electronic permittivity changed by about that share in our tests. Uncorrected, the mean electronic permittivity is 4.81."]}, "run_times": {"this_property": ["HSE06 single point (36 atoms, 12 k-points, spin-polarised): 3.5 min on 16 vCPUs (AMD EPYC).", "HSE06 DFPT permittivity and Born charges with their ground state (36 atoms, 12 k-points, spin-polarised): 33 min on 32 vCPUs (AMD EPYC).", "PBEsol+U single point, 2 runs (36 atoms, 24 k-points, spin-polarised): 14 to 18 s each on 4 vCPUs (AMD EPYC).", "PBEsol+U single point (36 atoms, 96 k-points, spin-polarised): 18 s on 16 vCPUs (AMD EPYC).", "PBEsol+U search for the lowest filling of the orbitals (36 atoms, 8 k-points, spin-polarised, light settings): 10 s on 4 vCPUs (AMD EPYC).", "PBEsol+U single point with band energies, 2 runs (36 atoms, 96 k-points, spin-polarised): 26 s (bands at 15 k-points) and 39 s (bands at 59 k-points) on 16 vCPUs (AMD EPYC).", "PBEsol+U DFPT permittivity and Born charges with their ground state, 2 runs (36 atoms, spin-polarised): 2.5 min (12 k-points) and 8.9 min (36 k-points, 144-point k-mesh for the field's response in a reduced basis) on 16 vCPUs (AMD EPYC).", "Together these used 22 vCPU-hours."]}}